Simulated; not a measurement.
{"molecule": "Ge(NH2)3", "what": "The cross section and rate for the ionisation of triamidogermanium by electrons, with its polarisability, in the gas", "formula": "H6GeN3", "ligands": {"NH2": "amido"}, "about": "Each species is calculated as one molecule in vacuum, in its lowest form found. Molecules are chosen to fill series, and some have never been made.", "series": ["The ions of M(NH2)3, in the gas", "The ions of Ge(NH2)2X, in the gas", "The ions of GeX3, in the gas", "The ions of GeH₃₋ₙ(NH2)ₙ, in the gas", "The ions of GeMe₃₋ₙ(NH2)ₙ, in the gas", "The ions of GeF₃₋ₙ(NH2)ₙ, in the gas", "The ions of GeCl₃₋ₙ(NH2)ₙ, in the gas", "The ions of Ge(NH2)ₙ, in the gas"], "method": {"structure": "The lowest form found of the neutral, a doublet, from starts that the learned potential OrbMol-v2 proposed. It was relaxed in ωB97X-D3(BJ), in PySCF.", "cross_section": "The binary-encounter-Bethe (BEB) model of Kim and Rudd (Phys. Rev. A 50, 3954), a formula with no fitted constant, on the binding and kinetic energies of Hartree–Fock orbitals from PySCF 2.15.1. Those are in def2-TZVP. The level with the largest share (97%) of the orbital that ωB97X-D3(BJ)'s ion lacks is moved to ωB97M-V's vertical ionisation energy, as is any that lies above that, and the others keep Hartree–Fock's energies, which are often too deep. The rates depend strongly on those levels, so they're rougher than the peak. It's the total over all the ions that a collision gives, but leaves out excitation followed by autoionisation. Orbitals of like energies are listed together. Atoms beyond Ne have that basis uncontracted, and SBKJC core potentials, after Huo and Kim (Chem. Phys. Lett. 319, 576). Ionisation from those cores is left out.", "on_G₀W₀'s_levels": "The same sum, on ωB97X-D3(BJ)'s orbitals in that basis, with their binding energies from PySCF's G₀W₀ (density-fitted, by analytic continuation), and with no level moved. Each estimates a band of the photoelectron spectrum, without spin–orbit coupling, though beyond about 20 eV a real band often breaks up into satellites. Levels that DFT puts deeper than 40 eV only keep DFT's energies, and are marked so. A level's make-up is Löwdin's, in the free atoms' orbitals. Each spin has levels of its own, which only roughly stand for the ion's multiplets.", "dipole_and_polarisability": "ωB97M-V without its VV10 term, in PySCF, with all electrons in x2c-TZVPPall and diffuse functions. The polarisability is the electronic part alone, from the dipole in small static fields."}, "checks_against_measurements": ["On 13 measured peak cross sections of main-group molecules (etchants, CO2 and halides of Si, Ga, Ge and Sn), BEB on Hartree–Fock's levels is off by a mean of 1.54 Å² (20.6%), and it misses the limits that were set beforehand (20% in values, 50% in their differences, and 85% of those with the right sign). Its mean signed error is -9.8%, and its largest is 3.71 Å². Its differences between related molecules are 38% off, and 10 of the 11 that are clearly not zero have the right sign. On those 13, BEB on G₀W₀'s levels is off by 22.7%, and misses the limits too. On 7 more (alcohols, oxides of nitrogen and C2H2), which are too few to judge, the two are off by 12.5% and 20.6%, or 16.1% and 19.5% with a rough value for SiMe4.", "The rates, and the cross sections away from the peak, aren't checked.", "On 240 measured photoelectron bands up to 20 eV, of 50 small closed-shell molecules with no metal (matched in order), G₀W₀ is off by a mean of 0.24 eV (1.6%) and at most 1.0 eV, which passes the limit of 3% that was set beforehand. On 58 measured first bands of closed shells, many with heavy atoms, G₀W₀ is off by a mean of 0.15 eV (1.3%) and at most 0.5 eV, which passes the limit of 3% that was set beforehand. Radicals' aren't checked.", "On 16 measured polarisabilities (of hydrides, halides, three metallocenes and OsO4), ωB97M-V is off by a mean of 0.31 Å³ (3.6%), which passes the limit of 6% that was set beforehand, as do its trends. It had no case like this one, so this counts as unchecked."], "vertical_ionisation_energy_eV": {"ωB97M-V": 7.31, "PBE0-D3(BJ)": 7.24, "r²SCAN-D4": 7.14, "B2GP-PLYP-D3(BJ)": 7.19, "CCSD(T)": 7.19}, "Hartree–Fock_orbitals_[binding_eV,kinetic_eV,electrons]": [[8.3, 30.1, 1, "moved to the ionisation energy"], [10.5, 38.8, 2], [11.3, 36.7, 1], [11.5, 41.7, 2], [12.5, 33.7, 1], [14.0, 38.4, 2], [14.4, 38.7, 2], [17.2, 34.4, 4], [17.4, 34.5, 2], [18.5, 27.3, 1], [19.2, 25.7, 1], [30.0, 49.5, 4], [30.9, 44.9, 2], [422.6, 601.9, 6]], "BEB_cross_section_Å²": {"8 eV": 0.0987, "10 eV": 0.393, "12 eV": 0.873, "15 eV": 2.04, "20 eV": 4.26, "30 eV": 7.6, "50 eV": 10.4, "70 eV": 11.0, "100 eV": 10.7, "200 eV": 8.5, "500 eV": 4.98, "1000 eV": 3.02}, "its_peak": {"eV": 74, "Å²": 11.0}, "BEB_rate_coefficient_for_Maxwellian_electrons_m³_per_s": {"kT = 2 eV": {"value": 5.4e-16, "with_the_methods'_highest_and_lowest_ionisation_energies": [5.4e-16, 5.8e-16]}, "kT = 3 eV": {"value": 3.2e-15, "with_the_methods'_highest_and_lowest_ionisation_energies": [3.2e-15, 3.3e-15]}, "kT = 5 eV": {"value": 1.7e-14, "with_the_methods'_highest_and_lowest_ionisation_energies": [1.7e-14, 1.7e-14]}, "kT = 10 eV": {"value": 8e-14, "with_the_methods'_highest_and_lowest_ionisation_energies": [8e-14, 8.1e-14]}}, "on_G₀W₀'s_levels": {"G₀W₀_levels_[binding_eV,kinetic_eV,electrons,make-up]": [[7.5, 32.4, 1, "47% N 2p, 29% Ge 4p"], [9.7, 40.7, 2, "91% N 2p"], [10.2, 42.4, 2, "92% N 2p"], [10.5, 36.1, 1, "74% N 2p"], [11.2, 33.7, 1, "62% N 2p, 24% Ge 4p"], [13.2, 39.6, 4, "72% N 2p"], [16.2, 35.1, 4, "64% N 2p, 31% H 1s"], [16.4, 35.1, 2, "65% N 2p, 31% H 1s"], [17.3, 26.6, 2, "58% N 2p, 30% Ge 4s"], [26.0, 50.4, 4, "62% N 2s, 28% H 1s"], [26.8, 44.9, 2, "58% N 2s, 26% H 1s"], [391.4, 601.4, 6, "100% N 1s", "DFT's"]], "BEB_cross_section_Å²": {"8 eV": 0.0706, "10 eV": 0.377, "12 eV": 1.18, "15 eV": 2.63, "20 eV": 5.26, "30 eV": 8.93, "50 eV": 11.9, "70 eV": 12.4, "100 eV": 12.0, "200 eV": 9.42, "500 eV": 5.49, "1000 eV": 3.31}, "its_peak": {"eV": 71, "Å²": 12.4}, "BEB_rate_coefficient_for_Maxwellian_electrons_m³_per_s": {"kT = 2 eV": 6.2e-16, "kT = 3 eV": 3.9e-15, "kT = 5 eV": 2.1e-14, "kT = 10 eV": 9.5e-14}, "agreement": "Its first level, at 7.46 eV, is 2% above ωB97M-V's vertical ionisation energy. Its peak is 13% above that on Hartree–Fock's levels, and its rate at kT = 3 eV is 22% above theirs."}, "in_ωB97M-V": {"dipole_moment_D": 1.64, "mean_polarisability_Å³": 9.92}, "atoms_in_ωB97X-D3(BJ)_Å": "Ge 0.000 0.000 0.000; N 0.349 -1.490 -1.038; H 0.801 -1.259 -1.914; H -0.434 -2.104 -1.215; N 0.637 -0.418 1.685; H 0.737 -1.415 1.828; H 0.137 -0.014 2.465; N 1.134 1.314 -0.638; H 1.649 1.778 0.099; H 0.718 2.007 -1.246", "run_times": ["ωB97X-D3(BJ) relaxations of a neutral species, with its vibrations, and its single points in four functionals and with spin–orbit coupling, and its ions at that structure, its Hartree–Fock orbitals and its dipole in small fields, in PySCF (10 atoms): 572 s on 4 vCPUs (AMD EPYC).", "ωB97X-D3(BJ) single points of a neutral and its cation, with the neutral's Hartree–Fock orbitals and G0W0 levels, in PySCF (10 atoms): 69 s on 4 vCPUs (Intel Xeon)."]}